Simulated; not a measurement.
{"formula": "Sr5Mo2N7", "space_group": "P-1", "property": "point defect", "of": {"defect": "N vacancy", "site": ["N", "2i", 0.4672, 0.3465, 0.4223]}, "method": {"name": "HSE06 supercell at one k-point, with the atoms held where r²SCAN left them after a search in PBEsol, and corrected for its size", "program": "VASP 6.6.1, with our DFT code for the band gap and the permittivities, and pydefect 0.10.1 for the correction", "known_error": "Seven anion vacancies' levels were 0.5 eV from measured ones on average."}, "notes": ["The remaining notes are on the crystal's structure and ground state.", "The gap in r²SCAN is typically 20 to 30% too narrow, by our tests."], "caution": "Some of these results are doubtful; see the notes after them.", "values": {"host_band_gap_eV": 2.09, "stable_charges": [1, 0], "further_charges_may_be_stable": true, "transition_levels": [{"charges": "+1/0", "above_valence_band_eV": 1.73, "below_conduction_band_eV": 0.36}]}, "structure": {"cell": {"a": 6.453, "b": 9.26, "c": 9.316, "alpha": 64.71, "beta": 83.38, "gamma": 89.38}, "sites": [["Sr", "2i", 0.0959, 0.2087, 0.4241], ["Sr", "2i", 0.2057, 0.4158, 0.6483], ["Sr", "2i", 0.237, 0.0115, 0.0595], ["Sr", "2i", 0.3473, 0.5904, 0.1746], ["Sr", "2i", 0.3972, 0.845, 0.7383], ["Mo", "2i", 0.0783, 0.3563, 0.0252], ["Mo", "2i", 0.3802, 0.785, 0.4134], ["N", "2i", 0.0318, 0.5518, 0.8234], ["N", "2i", 0.0892, 0.8082, 0.9645], ["N", "2i", 0.15, 0.6729, 0.3989], ["N", "2i", 0.2694, 0.9491, 0.4584], ["N", "2i", 0.3476, 0.2991, 0.0514], ["N", "2i", 0.451, 0.1359, 0.783], ["N", "2i", 0.4672, 0.3465, 0.4223]], "relaxed_in": "r²SCAN", "starting_structure": "a measured one from the Crystallography Open Database"}, "ground_state": {"method": "r²SCAN", "program": "our DFT code", "energy_above_hull_meV_per_atom": 0, "magnetic_order": "none"}, "notes_on_the_results": {"notes": ["Charges from +3 to −1 were calculated, in a supercell of 56 atoms whose images lie 9.9 Å apart. There, at one mean-value k-point, away from Γ, VASP relaxed nine defect structures with PBEsol, and then, with r²SCAN, the best at each charge that the defect held. A relaxation stops, often at its first step in the second functional, once it is predicted to gain under 4 meV more in the first or 8 meV in the second, and that gain is counted. One that runs out of steps may have up to 50 meV left. The size correction (after Kumagai and Oba) uses a static permittivity of 12.0 to 18.0 by axis. Of three sites it is on the one that is lowest at a charge of +1, by 0.40 and 0.56 eV in PBEsol. Its other charges were started only there, and on another site its levels may differ. Of the seven sites that N has, only three were calculated.", "VASP then ran HSE06 on two of the defect's structures and on the perfect cell, with the atoms held. Those are the states that were stable in r²SCAN or might become so, and the hybrid hasn't tested any other charge. The valence-band top is the perfect cell's highest level, moved by r²SCAN's step from its k-point to the true top, and the gap of 2.1 eV is HSE06's by our DFT code.", "As the Fermi level rises through the gap, the defect's charge seems to go from +1 to 0. (+1/0) lies 1.73 eV above the valence-band top and 0.36 eV below the conduction-band bottom. No negative state was found to be stable in the gap (but no starting structure put a second electron into the first one's distortion).", "Counting from the valence-band top, the study from r²SCAN's energies, in the same gap, has (+1/0) at 1.50 eV. That study's energy at a charge of 0 isn't plain r²SCAN's, whose self-interaction tends to spread a carrier. The trapped electron's energy is taken from its orbital, as calculated in the same structure without that carrier.", "At a charge of +1, its nearest Mo (at first 1.88 Å away) moves about 0.1 Å outwards. At a charge of 0, with one unpaired electron and 68% of the atoms' spin on one Mo, its nearest Mo (at first 1.88 Å away) moves about 0.1 Å outwards.", "At a charge of +1, HSE06 leaves a force of 0.7 eV/Å, net of any in the perfect cell, on an atom, so that state might gain up to some tenths of an eV by relaxing. With self-interaction taken out, the study in r²SCAN traps an electron 0.59 eV from the conduction-band bottom, at a charge of 0. Methods can differ by half an eV or more on such a carrier, even on one structure.", "The study in r²SCAN has these doubts, which the hybrid hasn't tested. A separate search, for the crystal's doping limits, found this defect lower, with a formation energy at the valence-band top of 3.00 eV at a charge of −1 and 5.43 eV at −2, though perhaps on another site. So a stable charge or a level may be missing or wrong here."]}, "run_times": {"this_property": ["Our DFT code, r²SCAN single point (28 atoms, 24 k-points): 8 s on 16 vCPUs (AMD EPYC).", "Our DFT code, HSE06 single point with band energies (28 atoms, 36 k-points, bands at 2 k-points): 4.9 min on 32 vCPUs (AMD EPYC).", "Our DFT code, r²SCAN single point with band energies (28 atoms, 48 k-points, bands at 4 k-points): 15 s on 16 vCPUs (AMD EPYC).", "Our DFT code, r²SCAN DFPT Γ-point phonons, permittivity and Born charges with their ground state (28 atoms, 48 k-points, further k-points of its own for the field's response): 3.7 min on 16 vCPUs (AMD EPYC).", "pydefect, finite-size charge corrections, 19 runs: 2 to 5 s each on 4 vCPUs (AMD EPYC), summing to 48 s.", "Its runs, timed or not, include those on the perfect crystal, and the semilocal search for the defect's structures."]}}